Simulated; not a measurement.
{"material": "amorphous Ge₄₉Te₂₉Se₂₂", "nominal_atomic_percent": {"Ge": 49.0, "Se": 22.0, "Te": 29.0}, "how_its_cells_were_made": "A learned potential (a NEP) cooled 6 melts of about 100 atoms (starting temperature 1200 K) at 0.7 K/ps, under 0.3 GPa, and another, PET-MAD, annealed them. VASP, in r²SCAN+rVV10 without spin, then relaxed each glass's atoms and volume at 0 K. The melts were cooled under a load, which was chosen to bring six trial glasses near their measured densities. So fast a quench leaves more disorder than a real glass has, and the composition may really crystallise or unmix.", "cell": "Number 5 of 6. One cell's values scatter about the glass's.", "atoms_in_the_cell": {"Ge": 49, "Se": 22, "Te": 29}, "structure": {"method": "A learned potential's quench, last relaxed in r²SCAN+rVV10 by our DFT code.", "cubic_cell_side_angstrom": 14.172, "positions_angstrom": {"Ge": [[13.0, 12.32, 5.05], [7.99, 8.9, 9.96], [5.5, 11.24, 7.26], [14.08, 1.62, 11.68], [8.62, 12.57, 5.81], [0.2, 0.59, 7.79], [11.45, 6.84, 0.83], [10.24, 0.2, 2.5], [9.3, 4.24, 2.51], [8.08, 7.36, 6.05], [12.42, 6.26, 12.46], [10.92, 6.61, 8.41], [8.93, 0.48, 4.53], [7.62, 12.78, 12.64], [12.14, 3.1, 0.44], [1.53, 8.77, 4.0], [13.55, 8.33, 1.27], [8.27, 5.34, 9.62], [5.8, 7.8, 8.93], [5.14, 0.26, 5.63], [11.3, 11.0, 2.38], [8.84, 3.57, 6.35], [1.15, 13.34, 2.23], [3.69, 10.84, 11.67], [2.0, 8.18, 9.8], [1.95, 3.26, 5.77], [3.15, 0.4, 13.33], [2.21, 10.65, 9.21], [1.49, 12.42, 5.94], [1.06, 6.78, 7.77], [6.56, 3.6, 5.19], [2.09, 6.77, 5.37], [6.9, 2.0, 9.53], [13.51, 9.77, 11.84], [3.14, 5.91, 0.17], [3.29, 3.61, 10.89], [0.88, 3.96, 11.84], [13.14, 3.96, 7.92], [3.54, 2.29, 2.12], [7.86, 9.37, 0.46], [4.39, 10.62, 0.95], [7.11, 11.23, 9.16], [5.61, 6.47, 0.86], [9.41, 5.51, 0.2], [6.63, 3.16, 13.73], [5.21, 1.18, 0.46], [10.95, 13.24, 11.16], [12.55, 11.1, 8.55], [3.1, 4.79, 2.6]], "Se": [[4.08, 3.64, 13.32], [9.64, 2.1, 1.15], [0.95, 4.99, 4.04], [1.48, 4.37, 8.14], [6.39, 4.34, 1.78], [1.19, 8.32, 12.11], [6.48, 4.16, 10.77], [10.02, 5.68, 6.01], [11.83, 4.91, 2.33], [9.74, 12.49, 1.2], [6.7, 5.93, 7.62], [6.94, 1.57, 3.79], [10.44, 2.0, 5.52], [0.08, 11.63, 10.45], [5.0, 9.39, 13.08], [9.1, 3.09, 8.71], [13.68, 5.4, 10.52], [12.98, 6.93, 6.91], [9.38, 8.69, 7.85], [12.37, 13.34, 7.24], [6.62, 11.43, 5.13], [13.81, 2.28, 6.02]], "Te": [[8.61, 13.23, 8.32], [6.31, 12.88, 0.87], [8.9, 0.74, 11.9], [7.58, 6.98, 13.17], [4.43, 5.81, 4.69], [12.77, 0.25, 3.25], [1.32, 1.53, 0.76], [2.38, 0.82, 10.82], [13.06, 10.68, 0.13], [9.9, 8.57, 2.24], [11.46, 8.52, 10.83], [9.46, 10.98, 12.14], [12.65, 0.01, 13.2], [0.51, 10.15, 7.04], [13.11, 8.62, 3.84], [10.62, 4.18, 12.44], [3.65, 13.07, 7.65], [2.1, 8.34, 1.47], [2.31, 12.13, 13.69], [2.86, 11.01, 4.11], [4.26, 8.96, 7.1], [2.75, 0.7, 4.09], [12.56, 1.69, 9.57], [10.56, 10.94, 5.16], [6.12, 8.53, 2.47], [5.61, 12.7, 10.86], [5.15, 2.49, 7.21], [4.02, 6.7, 10.54], [0.3, 4.94, 0.01]]}}, "density": {"method": "The volume that VASP's r²SCAN+rVV10 gave after the learned potential's quench.", "known_error": "It was about 4% under the measured density in 32 chalcogenide glasses and films.", "g_per_cm3": 5.25}, "thermal_conductivity": {"method": "Calculated by the harmonic theory of Allen and Feldman, in r²SCAN+rVV10 without spin, by our plane-wave PAW DFT code. That relaxed the cell's atoms again at its volume, to 0.003 eV/Å, and found its force constants by perturbation theory, at 300 eV and Γ. They were interpolated to 4×4×4 wavevectors. The long-ranged forces of the Born charges are left out in this cell, and the levels there are smeared by 0.05 eV. A mode's diffusivity sums its couplings to the others by the heat flux, and we gave that sum's delta function a Gaussian's standard deviation of 0.36 meV, which is four spacings of the lower half of the modes. The modes have Bose–Einstein statistics, and the structure is frozen at every temperature. Anharmonicity, the long free paths of sound waves, any electrons' heat and a film's interfaces are left out.", "known_error": "It usually reads low, and it failed its check on changes. For about 35 chalcogenide glasses and films at room temperature, it gave a median of about 0.75 of the measured value, and 0.6 to 1.15 for eight in ten. Most bulk selenides read about 0.7, as did Ge₂Sb₂Te₅, the best-measured film, while one laboratory's films and two Te-rich glasses mostly read high. It followed the changes among bulk Ge–Ga–Se glasses, but among like tellurides it did worse than assuming none. Other temperatures are unchecked, and many such glasses soften or crystallise below 600 K.", "at_300_k_w_per_m_k": 0.179, "along_x_y_and_z_at_300_k_w_per_m_k": [0.181, 0.194, 0.163], "by_temperature_w_per_m_k": {"100 K": 0.164, "150 K": 0.173, "200 K": 0.176, "250 K": 0.178, "300 K": 0.179, "400 K": 0.18, "500 K": 0.181, "600 K": 0.181}, "notes_on_the_results": {"cautions": ["Its response to a field was very uneven, or off by over 10% by the program's estimate, so it was run again without the field."]}}, "run_times": ["r²SCAN+rVV10 relaxation, perturbation theory with a field and Allen–Feldman sums in our DFT code (100 atoms): 1,187 s on 16 vCPUs (AMD EPYC).", "r²SCAN+rVV10 relaxation, perturbation theory and Allen–Feldman sums in our DFT code (100 atoms): 865 s on 16 vCPUs (AMD EPYC)."]}